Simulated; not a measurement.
{"material": "amorphous Ga₀.₇Y₀.₃O₁.₅ on 4H-SiC", "family": "amorphous insulators on GaN and silicon carbide", "design": {"channel": "4H-SiC", "host": "Ga", "guest": "Y", "share": 0.3, "nitrogen": 0}, "what": "one cell of amorphous Ga₀.₇Y₀.₃O₁.₅", "formula": "Ga32Y14O69", "method": "Quenched from the melt with the learned potential PET-MAD, which also gave the vibrations, and relaxed with its cell in r²SCAN (our DFT code). The gap with vibrations is from one snapshot, so its difference from the gap at rest is noisy. A gap is at Γ. It passes over one filled level for every 20 anions, and up to as many empty ones that are spread over fewer than ten atoms. The optical permittivity is from r²SCAN in VASP.", "check_against_measurements": {"summary": "Barriers for holes were compared with 18 photoemission values from three groups, mostly of simple oxides on GaN. A change of insulator within one group's values was 0.63 eV off, against 1.03 eV for predicting no change, but among the metal oxides alone it was hardly better than predicting no change. Barriers for electrons failed the same check (1.6 eV off, no better than no change), and oxynitrides, the interface's own dipole and the other properties are unchecked.", "properties": {"barrier for holes": {"bar": "missed, with an error in a change of 0.63 eV, where 0.5 was allowed and predicting no change gives 1.03", "least_change_taken_as_resolved": "0.65 eV"}}, "failed": {"barrier for electrons": "an error in a change of 1.63 eV, against a bar of 0.50 and 1.60 for predicting no change"}}, "known_limit": "Against 12 measured cases on GaN and SiC, ten of this method's conduction edges were within about 0.8 eV, as often high as low. MgO's was about 3 eV too low, and that of an oxide of Al and Ti 1.5 eV too high. So a change in the barrier for electrons between insulators was no better than predicting none.", "caveats": ["By our own rule, a cell is partly crystallised if its cations' strongest Bragg peak is over half a perfect crystal's. Glassy ones have 0.15 to 0.4 of it, and some lie between.", "The hybrid's gaps of these glasses can miss those of real films by about 2 eV either way. Silica's is 9.9 eV against a measured 8.9 (Afanas'ev and Stesmans, 2000), and MgO's barriers on GaN are 2.3 eV for holes and 0.1 for electrons, against a measured 1.2 and 2.8 (Supardan and colleagues, 2019)."], "quench_ps": 14.4, "partly_crystallised": false, "density_g_cm3": 4.984, "optical_permittivity_zz": 3.429, "gap_ev": {"r2scan": 3.277, "hse06": 4.374, "dielectric_dependent_pbe0": 5.512, "dielectric_dependent_pbe0_with_vibrations": 5.21}, "cations": {"Ga": {"anions_around": 4.406, "median_bond_angstrom": 1.879}, "Y": {"anions_around": 6.929, "median_bond_angstrom": 2.336}}, "largest_force_left_ev_angstrom": 0.044, "structure_from_learned_potential": {"lattice_angstrom": [[11.55, 0.0, 0.0], [0.0, 11.55, 0.0], [0.0, 0.0, 11.55]], "sites_fractional": [["O", 0.0103, 0.6603, 0.6597], ["O", 0.9871, 0.2504, 0.8307], ["O", 0.0766, 0.401, 0.0755], ["O", 0.3611, 0.0329, 0.0754], ["Ga", 0.42, 0.3109, 0.3141], ["O", 0.5904, 0.0309, 0.749], ["O", 0.446, 0.2839, 0.677], ["Ga", 0.8477, 0.8519, 0.9592], ["Y", 0.1912, 0.6873, 0.334], ["Ga", 0.6399, 0.1778, 0.4596], ["O", 0.2299, 0.0024, 0.8586], ["Ga", 0.8535, 0.276, 0.9095], ["Ga", 0.7392, 0.1038, 0.7484], ["O", 0.7109, 0.9257, 0.0293], ["Ga", 0.4851, 0.0096, 0.6302], ["O", 0.7359, 0.6415, 0.0805], ["Ga", 0.8574, 0.6605, 0.7096], ["Y", 0.2754, 0.5385, 0.7971], ["Ga", 0.1961, 0.9343, 0.4276], ["Ga", 0.3036, 0.4387, 0.5401], ["O", 0.7696, 0.745, 0.6012], ["O", 0.9665, 0.1711, 0.4449], ["O", 0.117, 0.954, 0.065], ["O", 0.4026, 0.5369, 0.647], ["Ga", 0.4311, 0.7949, 0.2753], ["Ga", 0.1236, 0.1985, 0.4036], ["O", 0.7583, 0.0677, 0.4387], ["O", 0.9063, 0.2043, 0.0511], ["O", 0.0092, 0.4028, 0.5977], ["O", 0.1493, 0.1009, 0.2696], ["O", 0.3587, 0.408, 0.913], ["Ga", 0.3013, 0.226, 0.6314], ["O", 0.1347, 0.0495, 0.5153], ["Y", 0.8564, 0.3283, 0.5135], ["Y", 0.9106, 0.3626, 0.1637], ["O", 0.0032, 0.6365, 0.9715], ["Y", 0.6974, 0.5434, 0.8933], ["Ga", 0.0557, 0.971, 0.2064], ["O", 0.0599, 0.3306, 0.31], ["O", 0.5313, 0.567, 0.0181], ["O", 0.8097, 0.7447, 0.8457], ["O", 0.8625, 0.4296, 0.956], ["O", 0.2034, 0.1896, 0.0246], ["O", 0.1639, 0.1823, 0.7196], ["Ga", 0.0576, 0.5465, 0.5489], ["Y", 0.6589, 0.8364, 0.7303], ["O", 0.3496, 0.9154, 0.3831], ["O", 0.5419, 0.9152, 0.2575], ["O", 0.8892, 0.8071, 0.1108], ["O", 0.3012, 0.322, 0.196], ["Y", 0.5475, 0.0282, 0.0057], ["Y", 0.9247, 0.03, 0.5837], ["Ga", 0.4888, 0.5604, 0.3628], ["Y", 0.0621, 0.0987, 0.934], ["O", 0.6703, 0.3072, 0.542], ["Y", 0.3596, 0.4977, 0.0795], ["O", 0.5744, 0.2533, 0.3294], ["O", 0.783, 0.7221, 0.3485], ["O", 0.2254, 0.5457, 0.2152], ["O", 0.9281, 0.5495, 0.2047], ["Ga", 0.1597, 0.404, 0.2138], ["Ga", 0.1224, 0.7783, 0.6603], ["O", 0.815, 0.5155, 0.455], ["Ga", 0.9013, 0.6516, 0.0868], ["O", 0.7346, 0.1729, 0.8906], ["O", 0.563, 0.6757, 0.2462], ["O", 0.4693, 0.8539, 0.9702], ["O", 0.2113, 0.5613, 0.5058], ["O", 0.1015, 0.4658, 0.8198], ["O", 0.3374, 0.0614, 0.6414], ["O", 0.388, 0.1494, 0.2842], ["O", 0.501, 0.8517, 0.6191], ["O", 0.5785, 0.5944, 0.4945], ["Ga", 0.8626, 0.1196, 0.3314], ["Ga", 0.4779, 0.6997, 0.9345], ["Ga", 0.4589, 0.0244, 0.3471], ["Ga", 0.3134, 0.1148, 0.938], ["O", 0.8982, 0.0244, 0.2109], ["O", 0.0268, 0.6279, 0.4152], ["Ga", 0.2712, 0.1496, 0.1695], ["Y", 0.274, 0.8521, 0.0169], ["O", 0.2528, 0.2682, 0.4769], ["Ga", 0.1903, 0.0241, 0.6933], ["O", 0.0649, 0.923, 0.697], ["Ga", 0.892, 0.604, 0.3454], ["O", 0.3059, 0.7764, 0.183], ["O", 0.8095, 0.2666, 0.3001], ["O", 0.5746, 0.6802, 0.8126], ["Ga", 0.0844, 0.3324, 0.7282], ["Y", 0.7051, 0.8083, 0.1966], ["O", 0.4909, 0.4624, 0.2302], ["Ga", 0.0211, 0.4827, 0.9501], ["O", 0.5213, 0.0762, 0.4872], ["O", 0.3237, 0.6536, 0.956], ["Y", 0.3761, 0.7163, 0.5808], ["O", 0.4558, 0.1726, 0.9087], ["O", 0.7069, 0.4064, 0.1404], ["O", 0.6713, 0.1316, 0.1262], ["O", 0.0957, 0.8678, 0.3191], ["Ga", 0.8112, 0.0707, 0.0609], ["O", 0.2011, 0.7991, 0.5189], ["O", 0.8051, 0.9622, 0.7109], ["O", 0.4244, 0.4203, 0.436], ["Ga", 0.6197, 0.5445, 0.1515], ["Ga", 0.7235, 0.6514, 0.4835], ["Ga", 0.6712, 0.2681, 0.2075], ["O", 0.3831, 0.6805, 0.387], ["O", 0.2507, 0.7205, 0.7306], ["O", 0.7671, 0.5308, 0.7151], ["Y", 0.5752, 0.4419, 0.6336], ["O", 0.9053, 0.997, 0.9458], ["O", 0.8391, 0.184, 0.6487], ["O", 0.5969, 0.4013, 0.8205], ["O", 0.2376, 0.3809, 0.6746], ["Ga", 0.4646, 0.3157, 0.8369]]}, "structure_after_r2scan": {"lattice_angstrom": [[12.116, 0.142, 0.174], [0.142, 11.16, -0.265], [0.174, -0.265, 11.294]], "sites_fractional": [["O", 0.0027, 0.6738, 0.6561], ["O", 0.9995, 0.2051, 0.7885], ["O", 0.0665, 0.3924, 0.0664], ["O", 0.3506, 0.0205, 0.0755], ["Ga", 0.4278, 0.3154, 0.2963], ["O", 0.5799, 0.0411, 0.742], ["O", 0.4457, 0.2845, 0.682], ["Ga", 0.8391, 0.8387, 0.9593], ["Y", 0.1957, 0.6842, 0.3353], ["Ga", 0.6387, 0.1899, 0.4609], ["O", 0.2462, 0.9903, 0.8536], ["Ga", 0.8644, 0.2576, 0.8687], ["Ga", 0.7133, 0.1115, 0.7474], ["O", 0.7016, 0.9199, 0.0092], ["Ga", 0.4847, 0.0089, 0.6228], ["O", 0.7315, 0.6378, 0.0762], ["Ga", 0.8538, 0.6572, 0.7007], ["Y", 0.2677, 0.5381, 0.7985], ["Ga", 0.201, 0.9513, 0.427], ["Ga", 0.2943, 0.4394, 0.5253], ["O", 0.7563, 0.7397, 0.6074], ["O", 0.965, 0.1912, 0.4746], ["O", 0.12, 0.9318, 0.0649], ["O", 0.3884, 0.5495, 0.6443], ["Ga", 0.431, 0.7898, 0.2716], ["Ga", 0.1149, 0.2119, 0.4142], ["O", 0.7604, 0.0878, 0.4577], ["O", 0.9112, 0.1935, 0.0242], ["O", 0.0204, 0.4024, 0.5968], ["O", 0.1692, 0.0895, 0.2917], ["O", 0.3576, 0.413, 0.917], ["Ga", 0.3123, 0.2287, 0.6286], ["O", 0.1318, 0.0617, 0.5342], ["Y", 0.839, 0.3623, 0.5596], ["Y", 0.9127, 0.3458, 0.1585], ["O", 0.9819, 0.6372, 0.9676], ["Y", 0.7073, 0.5267, 0.8888], ["Ga", 0.0665, 0.9692, 0.2142], ["O", 0.0644, 0.3215, 0.2989], ["O", 0.5367, 0.5691, 0.0152], ["O", 0.7967, 0.7317, 0.8428], ["O", 0.8679, 0.4142, 0.9322], ["O", 0.1929, 0.1753, 0.0348], ["O", 0.2027, 0.1914, 0.7459], ["Ga", 0.0581, 0.5497, 0.5445], ["Y", 0.6521, 0.839, 0.7421], ["O", 0.3517, 0.9197, 0.3782], ["O", 0.5327, 0.9176, 0.2354], ["O", 0.8709, 0.8097, 0.1179], ["O", 0.3, 0.3201, 0.1928], ["Y", 0.5352, 0.0203, 0.0377], ["Y", 0.9382, 0.0684, 0.6342], ["Ga", 0.4902, 0.5596, 0.3675], ["Y", 0.0625, 0.0681, 0.9389], ["O", 0.6613, 0.325, 0.5491], ["Y", 0.3618, 0.5231, 0.0833], ["O", 0.5766, 0.2598, 0.3289], ["O", 0.7795, 0.7272, 0.3474], ["O", 0.2103, 0.5441, 0.2004], ["O", 0.9163, 0.542, 0.2037], ["Ga", 0.1577, 0.3932, 0.1944], ["Ga", 0.112, 0.7907, 0.6723], ["O", 0.8242, 0.5274, 0.4597], ["Ga", 0.8872, 0.6476, 0.0922], ["O", 0.734, 0.168, 0.901], ["O", 0.5669, 0.675, 0.2556], ["O", 0.4816, 0.8526, 0.945], ["O", 0.2054, 0.5681, 0.5016], ["O", 0.1045, 0.4565, 0.8238], ["O", 0.3397, 0.0553, 0.6197], ["O", 0.4048, 0.1507, 0.2644], ["O", 0.5006, 0.8455, 0.626], ["O", 0.5832, 0.585, 0.4916], ["Ga", 0.8714, 0.1296, 0.3567], ["Ga", 0.4907, 0.6897, 0.916], ["Ga", 0.4585, 0.0289, 0.3458], ["Ga", 0.309, 0.1166, 0.9378], ["O", 0.9306, 0.0381, 0.2356], ["O", 0.0301, 0.6308, 0.4086], ["Ga", 0.2718, 0.1455, 0.1765], ["Y", 0.2837, 0.8464, 0.0022], ["O", 0.2513, 0.2685, 0.4735], ["Ga", 0.2005, 0.0293, 0.6933], ["O", 0.0667, 0.9458, 0.7268], ["Ga", 0.8969, 0.6143, 0.3487], ["O", 0.3286, 0.7457, 0.1659], ["O", 0.8124, 0.2706, 0.3018], ["O", 0.5835, 0.651, 0.7883], ["Ga", 0.0998, 0.3239, 0.7222], ["Y", 0.6997, 0.8115, 0.1981], ["O", 0.4875, 0.4615, 0.2226], ["Ga", 0.0112, 0.4789, 0.9467], ["O", 0.5286, 0.0764, 0.4811], ["O", 0.3408, 0.6576, 0.9388], ["Y", 0.3603, 0.732, 0.5904], ["O", 0.4498, 0.171, 0.9287], ["O", 0.7087, 0.4034, 0.1358], ["O", 0.6794, 0.1211, 0.1335], ["O", 0.1161, 0.8626, 0.3195], ["Ga", 0.7943, 0.0774, 0.0223], ["O", 0.2002, 0.8211, 0.5345], ["O", 0.7967, 0.974, 0.706], ["O", 0.42, 0.4202, 0.432], ["Ga", 0.6189, 0.5413, 0.148], ["Ga", 0.7159, 0.6524, 0.4778], ["Ga", 0.6825, 0.2672, 0.214], ["O", 0.382, 0.6807, 0.3916], ["O", 0.23, 0.7268, 0.7446], ["O", 0.793, 0.5077, 0.7069], ["Y", 0.5527, 0.4557, 0.6451], ["O", 0.905, 0.9785, 0.9389], ["O", 0.8142, 0.2243, 0.6976], ["O", 0.5953, 0.391, 0.824], ["O", 0.2405, 0.3872, 0.6663], ["Ga", 0.466, 0.3108, 0.8477]]}, "run_times": ["r²SCAN and HSE06 on the channel's crystal in our DFT code (8 atoms): 8 s on 16 vCPUs (Intel Xeon).", "melt, quench and vibrations of the glass with PET-MAD, 6 runs (115 atoms): 2,493 to 2,581 s each on 4 vCPUs (AMD EPYC).", "r²SCAN relaxation of the glass in our DFT code, 6 runs (115 atoms): 159 to 598 s each on 16 vCPUs (AMD EPYC, Intel Xeon).", "levels of the glass in our DFT code, once with HSE06 and twice with dielectric-dependent PBE0, 6 runs (115 atoms): 374 to 650 s each on 16 vCPUs (AMD EPYC).", "melt and quench of the insulator on the channel with PET-MAD, 10 runs (290 atoms): 979 to 1,820 s each on 16 vCPUs (AMD EPYC, Intel Xeon).", "r²SCAN relaxation of the stack in our DFT code, 10 runs (386 atoms): 219 to 975 s each on 16 vCPUs (Intel Xeon)."]}